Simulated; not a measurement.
{"formula": "SrMgBiH", "space_group": "P4/nmm", "property": "elastic stiffness", "method": {"name": "r²SCAN, from the stresses under strains of about 1% with the atoms relaxed, at 0 K", "program": "dft", "known_error": "In our tests of r²SCAN on semiconductors and insulators without moments, the bulk modulus was typically 6% from the measured one (167 crystals), and the shear modulus 4%, mostly too high (57)."}, "notes": ["The constants are the independent ones, in Voigt's notation, with x along a and y in the plane of a and b.", "The first three moduli are a polycrystal's, as Hill's means of Reuss's and Voigt's bounds, and they give the sound speeds and the Debye temperature. The hydrostatic bulk modulus is a single crystal's, in the limit of zero pressure. The minimum conductivity is Cahill's estimate of what vibrations alone would carry in the same solid fully disordered, at high temperature, and isn't the crystal's.", "An elastically stable crystal can still have unstable vibrations.", "The values leave out spin–orbit coupling.", "The remaining notes are on the crystal's structure and ground state.", "Without spin–orbit coupling, the gap in r²SCAN of a compound of Pb, Bi or Po can be far wider than the real one, as it is in PbTe and Bi₂Te₃.", "With spin–orbit coupling a gap in r²SCAN is usually too narrow, so it needn't be nearer the real one than the gap without."], "values": {"bulk_modulus_GPa": 35.3, "shear_modulus_GPa": 24.8, "young_modulus_GPa": 60.3, "poisson_ratio": 0.22, "elastically_stable": true, "elastic_constants_GPa": {"C11": 84.5, "C12": 13.3, "C13": 22.3, "C33": 43.6, "C44": 28.2, "C66": 21.8}, "density_g_per_cm3": 5.52, "hydrostatic_bulk_modulus_GPa": 34.1, "bulk_modulus_bounds_GPa": [34.1, 36.5], "shear_modulus_bounds_GPa": [23.6, 26.0], "universal_anisotropy_index": 0.56, "bulk_over_shear_modulus": 1.42, "young_moduli_along_x_y_z_GPa": [73.0, 73.0, 33.4], "linear_compressibilities_along_x_y_z_per_TPa": [6.51, 6.51, 16.3], "longitudinal_sound_speed_km_per_s": 3.52, "transverse_sound_speed_km_per_s": 2.12, "mean_sound_speed_km_per_s": 2.34, "debye_temperature_K": 241, "minimum_lattice_thermal_conductivity_W_per_m_K": 0.52}, "structure": {"origin_choice": 2, "cell": {"a": 4.566, "c": 9.28}, "sites": [["Sr", "2c", 0.25, 0.25, 0.3761], ["Mg", "2a", 0.75, 0.25, 0], ["Bi", "2c", 0.25, 0.25, 0.8011], ["H", "2b", 0.75, 0.25, 0.5]], "relaxed_in": "r²SCAN", "starting_structure": "a calculated one from the Alexandria database"}, "ground_state": {"method": "r²SCAN", "program": "dft", "energy_above_hull_meV_per_atom": 0, "magnetic_order": "none"}, "run_times": {"this_property": ["r²SCAN relaxation in a fixed cell for the elastic constants, 4 runs (8 atoms, 294 k-points): from 7 s (3 steps) to 21 s (4 steps) on 16 vCPUs, summing to 54 s."]}}